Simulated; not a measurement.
{"material": "amorphous SiO₂/largely crystalline HfO₂ with an oxide layer of 50% Mg and 50% W, at 3.6×10¹⁴ cations/cm²", "family": "thinner and thicker dipole layers between amorphous silica and largely crystalline hafnia", "design": {"dopant": "Mg", "codopant": "W", "share": 50, "cations": 4}, "added_cations_1e14_per_cm2": {"Mg": 1.81, "W": 1.81}, "method": "Learned potentials made this structure. NEP89 quenched the two films, and PET-MAD relaxed them, and then, with every mass set to 25 u, melted the middle of the stack at 5000 K, held it at 3200 K for 4.5 ps, cooled it to 1400 K in 9 ps and then to 100 K, and relaxed it. r²SCAN at 500 eV (PAW, Γ point, dipole correction) then relaxed it for up to 12 steps, towards 0.12 eV/Å. Atoms tagged 0 stayed where the potentials put them, and those tagged 2 moved as one body. The undoped stacks' and crystalline oxides' values were calculated beforehand in the DFT code, with the same PAW files. A threshold shift is the vacuum step of a blank, which is the same stack with a layer of HfO₂, less this stack's. The blank's layer has as many cations as this one. What HSE06 adds to the blank is taken from a blank with eight. No cell was tested for whether bonds still join the silica to the hafnia.", "check_against_measurements": "At this dose the method failed its check. With La, Al and Y, mean shifts from the blank were 0.165 V off, where predicting no shift gives 0.166, though the three came out in the measured order. From the stack with no layer, which wasn't the check's zero, they were 0.05 V off. The measured values were interpolated or scaled from other doses, and the other elements and quantities are unchecked at this one. Measured with Mg alone, in other stacks: −0.2 V (Ritzenthaler et al., ICICDT 2015) and −0.5 V (Sato et al., VLSI Symposium 2008), both at unknown doses. No measured shift was compared for W.", "limits": "There is no silicon channel, gate metal or fixed charge, and the layer was put at the interface by hand. The potentials have no explicit long-range electrostatics. PET-MAD's energies favour large dipoles more than r²SCAN's do, so it probably exaggerates differences between layers. The slab's free faces can set its gap. The melt's height is fixed by an assumed volume for each oxide, which the added thickness mostly repeats.", "note": "This is one small glass. Its step scatters from glass to glass by 0.6 to 1.2 V, depending on the layer, so only the mean of many is a prediction. A state's shares are as the DFT code divides it among the atoms, and another division would give other shares.", "zero_of_the_shifts": "The blank only adds HfO₂ to HfO₂, which should shift nothing, yet its vacuum step lies 0.21 ± 0.05 V from that of the stack with no layer, for an unknown cause. So the zero of these shifts is unsure by about that much, and those from the blank were mostly more negative than the measured ones.", "threshold_shift_of_all_cells_V": {"mean": -0.209, "standard_error": 0.069, "cells": 128, "mean_from_the_stack_with_no_layer": 0.004}, "r2SCAN": {"vacuum_step_hafnia_less_silica_eV": -1.999, "slab_gap_eV": 3.705, "highest_filled_state_shares": {"O": 0.94, "Si": 0.04, "Hf": 0.0, "W": 0.0, "Mg": 0.01}, "lowest_empty_state_shares": {"O": 0.39, "Si": 0.02, "Hf": 0.04, "W": 0.55, "Mg": 0.0}, "threshold_shift_V": 0.161, "largest_force_left_eV_per_angstrom": 0.119, "dopants": {"Mg": {"effective_coordination_number": 4.02, "oxygen_bond_angstrom": 2.048, "share_of_its_oxygens_on_Si": 0.29, "share_of_its_oxygens_on_Hf": 0.43}, "W": {"effective_coordination_number": 4.3, "oxygen_bond_angstrom": 1.81, "share_of_its_oxygens_on_Si": 0.44, "share_of_its_oxygens_on_Hf": 0.22}}, "Si_O_Si_bridges": 43, "oxygens_on_one_Si": 10, "O_O_bonds": 0}, "structure_from_the_learned_potentials": {"cell_angstrom": [10.5, 10.5, 28.0], "elements": "O Si Si O O Si Si O O Si O O O O O O Si Si O O O O O Si O O O O O Si O O Si Si Si O O O O O Si O Si O O Si O Si O O O O O O Si Si Si O Si O Si O O O O O Si Si Si O O O O O O O Hf O O Hf Hf O Hf O Hf O O Hf O O O Hf O O Hf O Hf O O Hf O O O O Hf O O O Hf Hf O O O Hf O Hf O Hf O O O Hf O Hf O Hf O O O Hf O O Hf O O Hf O Hf O O O Hf O O W O O O Mg O O O W O Mg O", "tags": "011101101001001000001100111100000101100011010011010001100011010011011000122121121211212112122221111211222212211222212111211221121211122122112122111111111111", "positions_angstrom": [[3.617, 1.126, 7.398], [9.114, 1.224, 15.187], [4.658, 0.083, 14.064], [8.371, 1.467, 10.349], [2.63, 7.328, 5.572], [7.656, 2.853, 10.844], [1.61, 1.12, 10.754], [6.095, 4.151, 5.808], [9.525, 7.572, 13.511], [1.507, 3.139, 6.194], [9.418, 0.23, 6.025], [6.086, 7.037, 13.624], [2.141, 4.634, 5.955], [0.182, 6.115, 6.017], [6.17, 2.927, 10.172], [10.441, 2.784, 5.862], [6.279, 2.517, 5.999], [1.749, 6.162, 6.348], [7.219, 9.412, 6.877], [8.988, 1.961, 7.948], [2.011, 10.186, 11.326], [8.527, 10.227, 15.279], [2.459, 2.173, 5.298], [8.832, 9.543, 6.978], [7.394, 2.686, 12.451], [5.115, 7.68, 11.284], [9.153, 6.538, 11.143], [2.024, 7.945, 12.749], [9.32, 8.074, 6.582], [2.61, 7.685, 8.667], [4.846, 8.746, 6.338], [6.202, 2.205, 7.598], [6.778, 5.261, 6.799], [9.103, 7.926, 11.951], [9.443, 6.507, 6.953], [0.346, 1.104, 9.763], [5.771, 1.285, 14.255], [1.699, 2.822, 7.789], [9.465, 6.393, 8.585], [7.808, 2.2, 5.547], [1.458, 8.668, 11.468], [6.855, 6.323, 9.987], [3.26, 8.761, 6.115], [1.868, 8.03, 10.032], [5.09, 1.649, 5.282], [9.194, 1.832, 6.323], [2.849, 1.714, 9.911], [6.066, 8.198, 12.508], [9.324, 9.931, 8.476], [8.457, 4.203, 10.296], [3.969, 6.852, 8.981], [2.619, 8.9, 7.592], [6.53, 4.688, 8.299], [10.299, 8.875, 11.458], [6.69, 2.582, 13.924], [3.077, 2.262, 8.425], [6.088, 8.315, 7.244], [6.265, 6.781, 6.754], [8.44, 5.818, 9.887], [10.222, 1.522, 14.086], [3.602, 1.123, 5.767], [1.35, 1.986, 12.115], [8.343, 5.433, 6.454], [1.749, 6.509, 7.955], [7.6, 8.527, 11.995], [9.94, 4.808, 13.8], [5.746, 3.326, 8.676], [9.367, 0.946, 9.164], [5.433, 7.169, 9.796], [5.972, 8.356, 8.877], [3.092, 10.142, 5.264], [4.138, 3.494, 8.525], [4.123, 1.642, 17.517], [0.315, 7.983, 20.712], [0.364, 9.734, 22.667], [9.099, 4.522, 17.136], [1.73, 9.733, 21.192], [4.013, 6.295, 15.584], [9.334, 2.702, 18.903], [6.978, 2.726, 21.21], [0.367, 8.033, 18.492], [5.567, 0.981, 20.722], [7.977, 2.823, 17.409], [6.51, 4.75, 16.973], [9.57, 4.477, 22.302], [1.965, 8.072, 17.096], [8.422, 9.73, 22.732], [0.059, 4.494, 18.622], [7.026, 0.915, 17.255], [8.09, 4.476, 20.924], [6.707, 7.922, 17.046], [6.978, 6.227, 21.21], [3.165, 9.731, 22.726], [8.424, 6.23, 22.732], [1.729, 2.732, 21.189], [6.815, 9.637, 19.078], [5.435, 8.05, 18.655], [9.526, 6.295, 18.916], [0.957, 6.504, 15.366], [6.982, 9.728, 21.206], [1.399, 9.731, 19.14], [4.338, 9.644, 18.37], [5.608, 2.726, 22.683], [5.563, 4.476, 20.724], [1.728, 6.233, 21.192], [2.844, 7.983, 20.908], [9.376, 7.832, 16.918], [8.093, 7.978, 20.919], [9.568, 7.979, 22.302], [5.315, 4.687, 18.606], [6.73, 6.233, 19.1], [5.564, 7.972, 20.723], [8.423, 2.726, 22.736], [9.57, 0.98, 22.301], [5.609, 6.225, 22.683], [5.859, 5.742, 15.062], [0.313, 4.482, 20.71], [5.526, 0.837, 18.582], [3.991, 9.736, 15.285], [1.459, 10.158, 14.515], [0.366, 2.732, 22.668], [2.463, 2.682, 17.125], [6.475, 2.846, 18.948], [4.311, 4.48, 22.304], [5.608, 9.729, 22.673], [2.61, 6.072, 17.053], [1.509, 6.21, 18.966], [2.847, 0.98, 20.906], [9.491, 9.812, 18.423], [4.312, 7.979, 22.304], [3.748, 4.241, 17.526], [1.553, 0.865, 17.156], [0.178, 0.96, 18.574], [2.843, 4.485, 20.908], [0.364, 6.23, 22.668], [8.03, 9.536, 17.098], [0.318, 0.986, 20.71], [4.313, 0.979, 22.303], [9.56, 1.609, 16.722], [1.472, 2.752, 19.009], [8.095, 0.979, 20.916], [8.102, 6.29, 17.502], [3.166, 2.732, 22.719], [3.166, 6.233, 22.723], [1.643, 1.284, 13.852], [4.213, 6.489, 18.426], [3.429, 0.913, 13.355], [8.035, 6.116, 15.372], [2.883, 9.913, 17.098], [2.128, 2.494, 15.079], [7.92, 2.417, 15.062], [5.389, 9.552, 13.046], [9.802, 6.236, 14.693], [5.922, 3.971, 14.231], [2.434, 8.323, 14.577], [1.301, 4.452, 17.016]]}, "structure_after_r2SCAN": {"cell_angstrom": [10.5, 10.5, 28.0], "elements": "O Si Si O O Si Si O O Si O O O O O O Si Si O O O O O Si O O O O O Si O O Si Si Si O O O O O Si O Si O O Si O Si O O O O O O Si Si Si O Si O Si O O O O O Si Si Si O O O O O O O Hf O O Hf Hf O Hf O Hf O O Hf O O O Hf O O Hf O Hf O O Hf O O O O Hf O O O Hf Hf O O O Hf O Hf O Hf O O O Hf O Hf O Hf O O O Hf O O Hf O O Hf O Hf O O O Hf O O W O O O Mg O O O W O Mg O", "tags": "011101101001001000001100111100000101100011010011010001100011010011011000122121121211212112122221111211222212211222212111211221121211122122112122111111111111", "positions_angstrom": [[3.617, 1.126, 7.398], [9.347, 1.582, 15.085], [4.777, 0.289, 13.965], [8.403, 1.485, 10.349], [2.63, 7.328, 5.572], [7.698, 2.888, 10.801], [1.619, 1.212, 10.733], [6.095, 4.151, 5.808], [9.463, 7.92, 13.339], [1.507, 3.139, 6.194], [9.418, 0.23, 6.025], [6.32, 7.264, 13.535], [2.141, 4.634, 5.955], [0.182, 6.115, 6.017], [6.198, 2.93, 10.165], [10.441, 2.784, 5.862], [6.279, 2.517, 5.999], [1.749, 6.162, 6.348], [7.219, 9.412, 6.877], [8.988, 1.961, 7.948], [1.926, 10.321, 11.452], [8.803, 10.573, 15.176], [2.459, 2.173, 5.298], [8.832, 9.543, 6.978], [7.496, 2.786, 12.412], [5.093, 7.751, 11.273], [9.089, 6.642, 11.111], [1.812, 8.073, 12.763], [9.32, 8.074, 6.582], [2.61, 7.685, 8.667], [4.846, 8.746, 6.338], [6.202, 2.205, 7.598], [6.778, 5.261, 6.799], [9.052, 8.113, 11.752], [9.443, 6.507, 6.953], [0.366, 1.142, 9.739], [5.92, 1.454, 14.23], [1.699, 2.822, 7.789], [9.465, 6.393, 8.585], [7.808, 2.2, 5.547], [1.394, 8.786, 11.421], [6.817, 6.313, 9.996], [3.26, 8.761, 6.115], [1.941, 8.143, 10.039], [5.09, 1.649, 5.282], [9.194, 1.832, 6.323], [2.903, 1.656, 9.883], [6.111, 8.378, 12.388], [9.324, 9.931, 8.476], [8.484, 4.242, 10.266], [3.969, 6.852, 8.981], [2.619, 8.9, 7.592], [6.53, 4.688, 8.299], [10.261, 8.992, 11.191], [6.823, 2.753, 13.884], [3.077, 2.262, 8.425], [6.088, 8.315, 7.244], [6.265, 6.781, 6.754], [8.42, 5.848, 9.872], [10.42, 1.95, 13.977], [3.602, 1.123, 5.767], [1.48, 2.238, 11.993], [8.343, 5.433, 6.454], [1.749, 6.509, 7.955], [7.57, 8.75, 11.722], [10.18, 5.14, 13.443], [5.746, 3.326, 8.676], [9.38, 0.947, 9.158], [5.417, 7.184, 9.8], [5.972, 8.356, 8.877], [3.092, 10.142, 5.264], [4.138, 3.494, 8.525], [4.458, 2.057, 17.344], [0.627, 8.377, 20.585], [0.676, 10.128, 22.54], [9.385, 4.875, 17.066], [2.041, 10.127, 21.065], [4.314, 6.421, 15.532], [9.637, 3.065, 18.804], [7.29, 3.12, 21.084], [0.645, 8.418, 18.365], [5.879, 1.375, 20.595], [8.266, 3.192, 17.322], [6.793, 5.085, 16.856], [9.882, 4.871, 22.176], [2.197, 8.398, 16.9], [8.734, 10.124, 22.605], [0.374, 4.859, 18.493], [7.318, 1.29, 17.169], [8.402, 4.87, 20.797], [7.015, 8.302, 16.916], [7.29, 6.621, 21.083], [3.477, 10.125, 22.6], [8.736, 6.624, 22.605], [2.041, 3.126, 21.062], [7.124, 10.02, 18.959], [5.761, 8.449, 18.523], [9.85, 6.674, 18.783], [1.057, 6.882, 15.183], [7.293, 10.122, 21.079], [1.725, 10.094, 18.998], [4.644, 10.028, 18.217], [5.92, 3.12, 22.556], [5.875, 4.87, 20.597], [2.04, 6.627, 21.065], [3.156, 8.377, 20.781], [9.642, 8.246, 16.842], [8.405, 8.372, 20.792], [9.88, 8.373, 22.175], [5.633, 5.076, 18.508], [7.06, 6.627, 18.972], [5.876, 8.366, 20.596], [8.735, 3.12, 22.609], [9.882, 1.374, 22.174], [5.921, 6.619, 22.556], [6.119, 5.933, 14.946], [0.625, 4.876, 20.584], [5.806, 1.227, 18.448], [4.102, 9.988, 15.194], [1.568, 10.536, 14.501], [0.677, 3.126, 22.541], [2.77, 3.045, 16.975], [6.776, 3.232, 18.85], [4.623, 4.874, 22.177], [5.92, 10.123, 22.546], [2.94, 6.414, 17.005], [1.828, 6.599, 18.864], [3.159, 1.374, 20.779], [9.8, 10.203, 18.337], [4.624, 8.373, 22.177], [3.974, 4.589, 17.641], [1.866, 1.253, 17.056], [0.476, 1.35, 18.456], [3.154, 4.879, 20.781], [0.676, 6.624, 22.542], [8.333, 9.912, 17.003], [0.63, 1.38, 20.583], [4.625, 1.373, 22.176], [9.834, 1.968, 16.61], [1.768, 3.133, 18.874], [8.407, 1.373, 20.789], [8.425, 6.671, 17.367], [3.478, 3.126, 22.592], [3.478, 6.627, 22.597], [1.828, 1.607, 13.744], [4.544, 6.894, 18.291], [3.584, 1.147, 13.226], [8.344, 6.35, 15.248], [3.136, 10.232, 16.974], [2.382, 2.84, 14.932], [8.091, 2.706, 14.989], [5.457, 9.74, 12.934], [9.994, 6.535, 14.384], [6.063, 4.152, 14.162], [2.232, 8.632, 14.574], [1.605, 4.836, 16.872]]}, "run_times": ["melt and quench of 2 cells with the learned potential PET-MAD, 64 runs (156 atoms): 2,168 to 6,032 s each on 4 vCPUs (AMD EPYC, Intel Xeon).", "r²SCAN relaxation, 128 runs (156 atoms): 76 to 901 s each on 16 vCPUs (AMD EPYC, Intel Xeon).", "HSE06 single point, 4 runs (156 atoms): 387 to 695 s each on 16 vCPUs (AMD EPYC)."]}